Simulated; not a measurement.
{"formula": "C9H11AlO2Se", "space_group": "P-1", "property": "Bader charges", "method": {"name": "r²SCAN+rVV10, with Bader's analysis of the density", "program": "our DFT code", "known_error": "In our tests on over 100 crystals, our DFT code's and VASP's mean charges of an element differed by 0.01 e in the median, and by about 0.3 e at most, in perchlorates, where our DFT code's match a calculation with all the electrons."}, "notes": ["Sites are numbered by element in the order of the structure's list, and are given only where an element's atoms differ by 0.05 e or more.", "A Bader charge is not an oxidation state: in a salt it's usually smaller, and in an alloy it also counts how the atoms share the space.", "Our own script averages the atoms' charges, and gives any maximum of the density on a bond between two like atoms of a non-metal or metalloid to those atoms.", "The remaining notes are on the crystal's structure and ground state.", "In a crystal of molecules, the gap in r²SCAN+rVV10 was typically 35 to 45% narrower than by G₀W₀ in our tests."], "caution": "The crystal's structure or ground state is in some doubt; see the notes after the results.", "values": {"mean_charges_e": {"Al": 2.46, "H": 0.03, "C": -0.04, "O": -1.39, "Se": 0.36}, "charges_of_unlike_sites_e": {"H1": 0.0, "H2": 0.05, "H3": -0.02, "H4": 0.01, "H5": 0.07, "H6": 0.07, "H7": 0.05, "H8": 0.06, "H9": 0.01, "H10": -0.01, "H11": 0.0, "C1": 1.57, "C2": -0.76, "C3": -0.02, "C4": -0.25, "C5": -0.03, "C6": -0.01, "C7": -0.78, "C8": -0.03, "C9": -0.03}, "mean_basin_volumes_Å3": {"Al": 4.5, "H": 7.0, "C": 12.1, "O": 16.8, "Se": 28.3}}, "structure": {"cell": {"a": 7.13, "b": 8.011, "c": 9.633, "alpha": 100.35, "beta": 90.86, "gamma": 109.13}, "sites": [["Al", "2i", 0.2138, 0.1096, 0.3618], ["H", "2i", 0.0133, -0.0158, 0.1172], ["H", "2i", 0.0387, 0.6972, 0.0563], ["H", "2i", 0.0818, 0.2196, 0.1581], ["H", "2i", 0.1181, 0.9138, 0.7611], ["H", "2i", 0.3209, 0.8236, 0.9169], ["H", "2i", 0.4286, 0.5694, 0.3323], ["H", "2i", 0.2922, 0.3135, 0.8123], ["H", "2i", 0.3441, 0.182, 1.0179], ["H", "2i", 0.4274, 0.8207, 0.5391], ["H", "2i", 0.4284, 0.7001, 0.6753], ["H", "2i", 0.4631, 0.9324, 0.717], ["C", "2i", 0.0168, 0.2504, 0.5811], ["C", "2i", 0.0305, 0.0981, 0.2039], ["C", "2i", 0.1863, 0.6984, 0.0863], ["C", "2i", 0.2176, 0.6286, 0.2036], ["C", "2i", 0.3449, 0.7681, 0.0075], ["C", "2i", 0.4051, 0.624, 0.241], ["C", "2i", 0.5007, 0.1712, 0.3575], ["C", "2i", 0.4378, 0.3082, 0.8399], ["C", "2i", 0.4673, 0.2356, 0.9557], ["O", "2i", 0.1209, 0.8959, 0.4214], ["O", "2i", 0.1691, 0.2689, 0.5119], ["Se", "2i", 0.0047, 0.4697, 0.6908]], "relaxed_in": "r²SCAN+rVV10", "starting_structure": "a measured one from the Crystallography Open Database"}, "ground_state": {"method": "r²SCAN+rVV10", "program": "our DFT code", "energy_above_hull_meV_per_atom": 284, "magnetic_order": "none"}, "notes_on_the_results": {"notes": ["The remaining notes are on the crystal's structure and ground state.", "The crystal's relaxation moved far from the starting structure.", "Its volume ends 7% smaller than in the measured structure from which it began. The calculation leaves out thermal and zero-point expansion."]}, "run_times": {"this_property": ["Our DFT code, r²SCAN+rVV10 single point with Bader charges (48 atoms, 80 k-points): 29 s on 16 vCPUs (AMD EPYC)."]}}